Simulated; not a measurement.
{"defect": "a vacancy of O", "place": "4.2 Å into the amorphous SiO₂ from interface 1, Si₃N₄ under SiO₂", "stack": "SiO₂ on Si₃N₄ (model 2)", "series": ["the O vacancy in a stack of SiO₂ on Si₃N₄ (model 2), by its depth at interface 1, Si₃N₄ under SiO₂"], "model": "The clean cell has 264 atoms and is 11.3 × 11.3 Å in the plane. It repeats 14 Å of amorphous Si₃N₄ and 12 Å of amorphous SiO₂, with no vacuum. The two glasses are one small, fully bonded network, of about 2.8 g/cm³ in the nitride and 2.3 in the oxide. 11% of the nitride's atoms are H, which its band edges and permittivity leave out. The cell is one of 48 networks that were annealed by switching bonds under a model of springs, with 17 H atoms on chosen sorts of site. The learned potential PET-MAD relaxed the lowest, and r²SCAN chose among eight for a low energy, a clean gap and a usual density. The cell was aged until 47 anneals and pushes with PET-MAD proposed nothing that r²SCAN put 0.01 eV lower. r²SCAN then relaxed its atoms and its period. A real interface has many local structures, and this is only one.", "method": "Plane-wave PAW DFT in our DFT code, with waves that fade out about a cutoff of 510 eV and end at 561, the one k-point (¼, ¼, ¼) and 0.01 eV of Gaussian smearing. The meta-GGA r²SCAN and the screened hybrid HSE06 each relaxed all the atoms, at a fixed lattice. The learned potential PET-MAD, which knows no charge, relaxed 48 starts near this site and proposed 12 forms. Rough neutral single points, and then the relaxed states' orbitals, suggested which charges could be stable with the Fermi level between about -1.6 and 4.8 eV on HSE06's scale below. No charge past ±4 was tried, nor past ±2 in a cell that differs from the clean one only by an O atom or an added H. r²SCAN relaxed the likeliest forms, and some that were built by rule, with the charge +2, +1, 0, −1 or −2. In each charge that it held, it also relaxed any new form among the lowest two that another learned potential found from those forms and 32 or more distortions. That search had two rounds, whose starts and forms are counted together, repeats included. The second had more and other distortions, and handed up to twice as many forms to r²SCAN. HSE06 relaxed the lowest of them and further starts, with the charge +2, +1 or 0. Each charge's lowest state was then solved again, in every functional, with a free spin and a search for lower electronic states. A charge counts only if it stays at the defect. Its periodic images are removed by this study's own solution of Komsa and Pasquarello's model, with a Gaussian charge and a fitted dipole between layers of calculated permittivity, lined up at the far atoms. As a check, HSE06 relaxed each state again in a cell of twice the area, without that search. A layer's band edges are calculated apart, in the same functional on a k-mesh, and lined up by the potential at its inner atoms. They are the bulk material's, and lack a thin layer's confinement, though a monolayer's are those of the lone sheet. A crystal's have r²SCAN's shift from spin–orbit coupling, which nothing else has, and a glass's lie in the tails of its bands. No energy has vibrations or temperature.", "known_errors": "Against 10 measured levels of dangling bonds at Si and SiC under SiO₂, HSE06 was 0.58 eV off on average (28% of the gap). That failed our check, as it did no better between like cases than predicting no change. On Si its +1/0 levels were on average 0.31 eV too low (28%), and its 0/−1 levels 0.13 eV too high (12%). On SiC those of a C adatom over a second-layer C, which may not be the measured centre, were 2.01 eV too high (62%). Against 46 measured levels of main-group defects in bulk crystals, placed in the middle of such stacks' channels, HSE06 gave a value for 43, and was 0.13 eV off on average (7% of the gap). That missed our marks, but beat predicting no change between like cases. Against 24 measured levels of transition metals placed likewise, HSE06 was 0.18 eV off on average (13% of the gap). That passed our check. Against 9 measured levels in insulators, which are less surely assigned, HSE06 gave a value for 7, and was 0.54 eV off on average (8% of the insulator's calculated gap), mostly too low. That missed our marks, but beat predicting no change between like cases. Against 36 measured valence offsets at insulators, HSE06 was 0.73 eV off on average (36% of their size), mostly too low. That missed our marks, but beat predicting no change between like cases. HSE06's isotropic hyperfine couplings were a median of 22% from 9 measured ones. That missed our marks, but beat predicting no change between like cases. This stack's HSE06 barrier for holes from amorphous Si₃N₄ into amorphous SiO₂, as a mean over its interfaces, is 0.03 eV (1%) over one laboratory's measurement. At the nitride's K centre (a dangling bond on Si with three N behind it), HSE06 had the neutral's spin on that Si, as measured, at 6 of 6 sites, and the measured negative U at 2 of 6 sites (with no value at 1). The mean of its two levels was 1.22 eV too low (27% of the gap). This is no independent check. A 4×4 k-mesh moved r²SCAN's formation energies of seven defects by up to 0.03 eV (about 1%) in a stack on Si that is 12 Å wide, and a Si vacancy's by 0.18 eV (about 5%) in one of 11 Å. The search for forms had one round unless the method says two, and it can miss a lower one, above all in a glass. After one round, a harder search put some charge over 0.1 eV lower in r²SCAN in 18 of 70 random defects, by 0.55 eV on average (19% of those formation energies) and up to 1.3. After two, a third round did so in 8 of 50 others, by 0.47 eV on average (23% of those formation energies) and up to 1.0. A state with fewer than two unpaired electrons had our DFT code's light search for lower electronic states, and its standard one lowered none of 180 such states. In 139 defects, VASP's r²SCAN levels on the same structures differed by 0.02 eV on average (0.8% of the first layer's HSE06 gap).", "notes": ["The defect may have further levels in its own layer's wider gap, since a charge whose orbital lies in the bands of amorphous Si₃N₄ can't be kept on it here.", "At a level outside the gap of amorphous Si₃N₄, one of the two charges would in time give its carrier to those bands. It stays at the defect here, since this thin cell's gap is wider or its own atoms hold it."], "conventions": "Edges, levels and orbitals count from each functional's own valence edge of amorphous Si₃N₄, where that layer comes nearest to the defect. A formation energy has the Fermi level there, and exchanges atoms with O₂ molecules. Atoms keep their numbers in the clean stack. The near atoms' places count from the defect's centre, with z across the layers. Each is at its periodic image nearest that, so a bond may cross the cell's edge. An IAO charge is an atom's charge in our DFT code's intrinsic atomic orbitals. A distortion includes any shift of whole layers against each other, which so small a cell can exaggerate.", "the_site_in_the_clean_stack_in_HSE06": {"atoms": [{"atom": "O256", "bonds_angstrom": ["Si 1.600", "Si 1.611"], "bond_angles_degrees": [141.8], "iao_charge": -0.92}], "distances_between_its_neighbours_angstrom": [3.03]}, "band_edges_eV": {"HSE06": {"amorphous Si₃N₄": {"valence": 0.0, "conduction": 4.44}, "amorphous SiO₂": {"valence": -2.69, "conduction": 4.78}}, "HISS": {"amorphous Si₃N₄": {"valence": 0.0, "conduction": 5.27}, "amorphous SiO₂": {"valence": -2.91, "conduction": 5.63}}, "TASK": {"amorphous Si₃N₄": {"valence": 0.0, "conduction": 4.51}, "amorphous SiO₂": {"valence": -2.63, "conduction": 5.87}}, "r²SCAN": {"amorphous Si₃N₄": {"valence": 0.0, "conduction": 3.55}, "amorphous SiO₂": {"valence": -2.45, "conduction": 3.91}}}, "lowest held charges as the Fermi level rises through the gap of amorphous Si₃N₄": {"HSE06": ["0"], "HISS": ["0"], "TASK": ["0"], "r²SCAN": ["0"]}, "charge_transition_levels": [{"charges": "+2/+1", "eV": {"HSE06": 1.22, "HISS": 1.62, "TASK": 0.59, "r²SCAN": 0.51}, "against amorphous Si₃N₄": {"in the gap": ["HSE06", "HISS", "TASK", "r²SCAN"]}, "in_HSE06": {"both_charges_can_be_the_lowest": false, "mass_weighted_distortion_angstrom_root_u": 8.3, "note": "The two charges differ in their bonds, so the distortion and any relaxation energy include that rebonding, which may have a barrier.", "from the edges of amorphous Si₃N₄, eV": {"over_valence": 1.22, "under_conduction": 3.22}, "from the edges of amorphous SiO₂, eV": {"over_valence": 3.92, "under_conduction": 3.55}, "eV in a cell of twice the area": 1.14}}, {"charges": "+2/0", "eV": {"HSE06": -0.52, "HISS": -0.1, "TASK": -1.19, "r²SCAN": -1.13}, "against amorphous Si₃N₄": {"under the valence edge": ["HSE06", "HISS", "TASK", "r²SCAN"]}, "in_HSE06": {"both_charges_can_be_the_lowest": true, "mass_weighted_distortion_angstrom_root_u": 14.9, "note": "The two charges differ in their bonds, so the distortion and any relaxation energy include that rebonding, which may have a barrier.", "from the edges of amorphous Si₃N₄, eV": {"over_valence": -0.52, "under_conduction": 4.96}, "from the edges of amorphous SiO₂, eV": {"over_valence": 2.18, "under_conduction": 5.29}, "eV in a cell of twice the area": -0.55}}, {"charges": "+1/0", "eV": {"HSE06": -2.25, "HISS": -1.82, "TASK": -2.98, "r²SCAN": -2.78}, "against amorphous Si₃N₄": {"under the valence edge": ["HSE06", "HISS", "TASK", "r²SCAN"]}, "in_HSE06": {"both_charges_can_be_the_lowest": false, "mass_weighted_distortion_angstrom_root_u": 11.5, "note": "The two charges differ in their bonds, so the distortion and any relaxation energy include that rebonding, which may have a barrier.", "from the edges of amorphous Si₃N₄, eV": {"over_valence": -2.25, "under_conduction": 6.7}, "from the edges of amorphous SiO₂, eV": {"over_valence": 0.44, "under_conduction": 7.03}, "at the fixed atoms of charge +1": {"vertical_level_eV": 3.7, "relaxation_energy_eV": 5.96}, "eV in a cell of twice the area": -2.23}}], "U = E(q+1) + E(q−1) − 2E(q), in eV, by q": {"+1": {"HSE06": -3.48, "HISS": -3.44, "TASK": -3.57, "r²SCAN": -3.29}}, "charge_states": [{"charge": "+2", "formation_energy_eV": {"HSE06": 6.41, "HISS": 6.03, "r²SCAN": 7.82}, "in_HSE06": {"net_spin_moment_mu_B": 0, "atoms": [{"atom": "Si128", "bonds_angstrom": {"O223": 1.581, "O194": 1.583, "O232": 1.594, "O264": 1.862}, "bond_angles_degrees": [87.1, 105.8, 111.9, 115.1, 116.4, 117.4], "iao_charge": 1.83, "iao_charge_in_the_clean_stack": 1.84}, {"atom": "Si174", "bonds_angstrom": {"O193": 1.573, "O216": 1.593, "O222": 1.63, "O220": 1.841}, "bond_angles_degrees": [84.6, 97.9, 104.4, 111.6, 128.3, 130.8], "iao_charge": 1.84, "iao_charge_in_the_clean_stack": 1.85}], "distances_across_the_defect_angstrom": {"Si128–Si174": 4.88}, "new_bonds_angstrom": {"Si128–O264": 1.86, "Si174–O220": 1.84}, "largest_move_of_a_host_atom_angstrom": {"within 5 Å": 1.18, "beyond": 0.78}, "included_correction_for_periodic_images_eV": 0.63, "near_atoms_angstrom": {"O193": [1.33, -0.69, -2.01], "Si174": [-0.14, -1.19, -2.27], "O222": [-1.54, -0.39, -2.03], "O232": [-1.52, 2.15, -0.63], "Si128": [-1.15, 2.37, 0.9], "O194": [-1.74, 1.34, 1.95], "O223": [0.38, 2.72, 1.1], "O216": [-0.39, -2.63, -1.64], "O204": [-2.32, -2.3, 0.24], "O227": [2.13, 0.82, 2.75], "Si130": [-1.26, -3.38, -0.44], "O203": [2.75, 1.41, -2.01], "O249": [-1.01, 1.83, -3.19], "Si150": [2.62, -0.01, -2.79], "Si137": [-1.64, 0.39, -3.46], "O263": [-0.25, 0.33, 3.88], "Si143": [-1.29, 1.5, 3.53], "O220": [-0.3, -0.6, -4.01], "O264": [-2.33, 3.81, 0.88]}}, "change of HSE06's formation energy in a cell of twice the area, eV": 0.06}, {"charge": "+1", "formation_energy_eV": {"HSE06": 7.63, "HISS": 7.65, "r²SCAN": 8.33}, "in_HSE06": {"net_spin_moment_mu_B": 1, "atoms": [{"atom": "Si128", "bonds_angstrom": {"O223": 1.582, "O194": 1.587, "O232": 1.594, "O264": 1.866}, "bond_angles_degrees": [86.9, 105.0, 112.3, 113.4, 116.7, 119.8], "iao_charge": 1.82, "iao_charge_in_the_clean_stack": 1.84}, {"atom": "Si174", "bonds_angstrom": {"O193": 1.613, "O216": 1.625, "O222": 1.652}, "bond_angles_degrees": [103.6, 107.7, 114.3], "iao_charge": 1.39, "iao_charge_in_the_clean_stack": 1.85}], "distances_across_the_defect_angstrom": {"Si128–Si174": 4.04}, "new_bonds_angstrom": {"Si128–O264": 1.87}, "largest_move_of_a_host_atom_angstrom": {"within 5 Å": 1.17, "beyond": 0.34}, "hirshfeld_spins": {"Si174": 0.67}, "hyperfine_couplings_MHz": [{"atom": "Si174", "isotope": "Si-29", "isotropic": -1084.7, "principal_values": [-1197.2, -1028.6, -1028.4]}, {"atom": "O222", "isotope": "O-17", "isotropic": -72.7, "principal_values": [-92.3, -63.2, -62.5]}, {"atom": "O193", "isotope": "O-17", "isotropic": -67.5, "principal_values": [-90.3, -56.7, -55.4]}, {"atom": "O216", "isotope": "O-17", "isotropic": -56.3, "principal_values": [-78.6, -45.7, -44.7]}], "localised_orbitals": [{"eV": -0.3, "spin": "up", "filling": 1.0, "share_on_the_near_atoms": 0.95, "largest_shares": {"Si174": 0.6, "O193": 0.1, "O216": 0.09}}, {"eV": 2.97, "spin": "down", "filling": 0.0, "share_on_the_near_atoms": 0.93, "largest_shares": {"Si174": 0.55}}], "included_correction_for_periodic_images_eV": 0.21, "near_atoms_angstrom": {"Si174": [-0.09, -0.86, -1.3], "O193": [1.27, -0.69, -2.16], "O222": [-1.47, -0.5, -2.13], "O216": [-0.25, -2.44, -0.96], "O232": [-1.5, 2.19, -0.66], "Si128": [-1.17, 2.36, 0.89], "O223": [0.35, 2.69, 1.15], "O194": [-1.78, 1.33, 1.94], "O204": [-2.48, -2.35, 0.47], "O227": [2.13, 0.72, 2.79], "Si130": [-1.32, -3.36, -0.18], "O203": [2.74, 1.4, -2.04], "O249": [-0.92, 1.75, -3.27], "Si150": [2.57, -0.01, -2.87], "Si137": [-1.45, 0.23, -3.57], "O263": [-0.29, 0.27, 3.88], "Si143": [-1.33, 1.45, 3.52], "O264": [-2.36, 3.8, 0.88]}}, "change of HSE06's formation energy in a cell of twice the area, eV": -0.02, "higher_forms_without_the_electronic_search": {"r²SCAN": [{"eV_higher": 0.29, "net_spin_moment_mu_B": 1, "new_bonds_angstrom": {"Si128–O264": 1.86}}]}}, {"charge": "0", "formation_energy_eV": {"HSE06": 5.38, "HISS": 5.82, "r²SCAN": 5.55}, "in_HSE06": {"net_spin_moment_mu_B": 0, "atoms": [{"atom": "Si128", "bonds_angstrom": {"O232": 1.623, "O223": 1.638, "O194": 1.658, "Si174": 2.424}, "bond_angles_degrees": [102.1, 103.1, 106.1, 109.5, 112.8, 122.2], "iao_charge": 1.36, "iao_charge_in_the_clean_stack": 1.84}, {"atom": "Si174", "bonds_angstrom": {"O216": 1.623, "O193": 1.625, "O222": 1.656, "Si128": 2.424}, "bond_angles_degrees": [99.0, 102.3, 106.6, 112.2, 115.3, 120.4], "iao_charge": 1.43, "iao_charge_in_the_clean_stack": 1.85}], "distances_across_the_defect_angstrom": {"Si128–Si174": 2.42}, "new_bonds_angstrom": {"Si128–Si174": 2.42}, "largest_move_of_a_host_atom_angstrom": {"within 5 Å": 0.46, "beyond": 0.25}, "included_correction_for_periodic_images_eV": 0.0, "near_atoms_angstrom": {"Si174": [-0.13, -0.62, -1.14], "Si128": [-0.52, 1.24, 0.38], "O216": [-0.25, -2.15, -0.61], "O194": [-1.51, 0.83, 1.65], "O193": [1.24, -0.53, -2.01], "O223": [0.71, 2.11, 1.02], "O222": [-1.49, -0.46, -2.08], "O232": [-1.26, 2.33, -0.56], "O204": [-2.56, -2.36, 0.52], "Si130": [-1.33, -3.27, -0.14], "O227": [2.17, 0.64, 2.89], "Si143": [-1.36, 1.27, 3.21], "O203": [2.87, 1.4, -2.01], "Si150": [2.57, 0.0, -2.79], "O249": [-0.89, 1.73, -3.26], "Si137": [-1.45, 0.22, -3.54], "O263": [-0.31, 0.24, 3.92]}}, "change of HSE06's formation energy in a cell of twice the area, eV": 0.0}], "to_add_to_HSE06's_formation_energies_eV": {"with O from amorphous SiO₂ that is in equilibrium with the element Si": -4.29}, "charges_tried_and_not_held": {"r²SCAN": {"−1": "the charge or a change of bonds went elsewhere in the stack", "−2": "the charge or a change of bonds went elsewhere in the stack"}}, "agreement_of_the_functionals": {"formation_energies_of_one_sign": "3 of 3"}, "run_times": ["r²SCAN relaxation in our DFT code (264 atoms): 46 s on 16 vCPUs (AMD EPYC).", "search of the defect's forms with the learned potential PET-MAD, 2 runs (263 atoms): 336 to 407 s each on 16 vCPUs (AMD EPYC).", "r²SCAN single point with a search for lower states in our DFT code (264 atoms): 84 s on 16 vCPUs (AMD EPYC).", "r²SCAN rough single points on the proposed forms in our DFT code, 2 runs (263 atoms): 55 to 108 s each on 16 vCPUs (AMD EPYC 9755).", "r²SCAN relaxation in our DFT code, 16 runs (263 to 264 atoms): 10 to 34 s each on one H100.", "relaxations with a learned potential, and not DFT, 6 runs (263 atoms): 7 to 14 s each on one shared H100.", "r²SCAN single point with a search for lower states in our DFT code, 3 runs (263 atoms): 10 to 13 s each on one H100.", "HSE06 relaxation in our DFT code, 2 runs (264 to 528 atoms): 16 to 35 s each on one H200.", "HSE06 single point with a search for lower states in our DFT code, 6 runs (263 to 264 atoms): 28 to 217 s each on one H100.", "HSE06 relaxation in our DFT code, 6 runs (263 to 527 atoms): 14 to 61 s each on one H100.", "HISS single point with a search for lower states in our DFT code, 3 runs (263 atoms): 42 to 45 s each on one H100.", "HISS single point with a search for lower states in our DFT code (264 atoms): 40 s on one H200.", "TASK single point with a search for lower states in our DFT code, 3 runs (263 atoms): 11 to 13 s each on one H100.", "TASK single point with a search for lower states in our DFT code (264 atoms): 91 s on 16 vCPUs (AMD EPYC)."]}